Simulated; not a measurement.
{"formula": "Sr12Bi4PN3", "space_group": "Im-3m", "property": "lattice thermal conductivity", "of": {"temperature_K": 300}, "method": {"name": "harmonic phonons by finite displacements in r²SCAN+rVV10", "program": "Our DFT code for the forces and phonopy 4.13 for the interpolation, with our own scripts for the force constants and sums", "known_error": "In our tests of r²SCAN, 11 of 136 crystals with a measured structure had an imaginary mode, and in 7 crystals whose lowest mode was at 20i to 73i cm⁻¹, VASP's lay within 9 cm⁻¹ of it."}, "notes": ["The vibrations are calculated without spin–orbit coupling, which can shift them with such heavy atoms.", "The remaining notes are on the crystal's structure and ground state.", "The ground state's two gaps alone don't show whether spin–orbit coupling has inverted the bands.", "Without spin–orbit coupling, the gap in r²SCAN+rVV10 of a compound of Pb, Bi or Po can be far wider than the real one, as it is in PbTe and Bi₂Te₃.", "With spin–orbit coupling a gap in r²SCAN+rVV10 is usually too narrow, unless the bands are inverted, so it needn't be nearer the real one than the gap without."], "caution": "Some of these results are doubtful; see the notes after them.", "structure": {"cell": {"a": 10.656}, "sites": [["Sr", "12d", 0.25, 0, 0.5], ["Sr", "12e", 0.2653, 0, 0], ["Bi", "8c", 0.25, 0.25, 0.25], ["P", "2a", 0, 0, 0], ["N", "6b", 0, 0.5, 0.5]], "relaxed_in": "r²SCAN+rVV10", "starting_structure": "a calculated one from the Alexandria database"}, "values": {"conductivity_W_per_m_K": null}, "ground_state": {"method": "r²SCAN+rVV10", "program": "our DFT code", "energy_above_hull_meV_per_atom": 39, "magnetic_order": "none"}, "notes_on_the_results": {"notes": ["No conductivity was calculated, since the Boltzmann equation needs every phonon to be real.", "There are imaginary modes at 2 of the 3 wavevectors that were calculated. The lowest calculated mode is 18i cm⁻¹ at Γ. It has 100% of its kinetic energy on Sr. Sr moves furthest. So the crystal would probably distort at 0 K, unless zero-point motion prevents it. Heat can make such a structure stable, which harmonic phonons can't show."]}, "run_times": {"this_property": ["Our DFT code, r²SCAN+rVV10 single point, 20 runs: from 14 s (20 atoms, 128 k-points) to 4.5 min (40 atoms, 64 k-points) on 16 vCPUs (AMD EPYC), summing to 41 min.", "Our DFT code, r²SCAN DFPT permittivity and Born charges with their ground state (20 atoms, 4×4×4 k-mesh, 8×8×8 k-mesh for the density and further k-points of its own for the field's response): 4.5 min on 16 vCPUs (AMD EPYC).", "phonopy, phonon spectrum and thermal properties from given force constants (20 atoms): 2 s on 4 vCPUs (AMD EPYC).", "phonopy, phonon density of states from given force constants (20 atoms): 2 s on 4 vCPUs (AMD EPYC).", "Together these used 12 vCPU-hours."]}}